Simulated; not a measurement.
{"formula": "BiB3O6", "space_group": "P2_1/c", "property": "shifts of the vibrations at Γ with pressure", "method": {"name": "harmonic modes at Γ, from force constants by perturbation theory in r²SCAN, in cells with 2% less and more volume, with the shape and atoms relaxed", "program": "The DFT code, with our own scripts for the modes and their slopes", "known_error": "In our tests on 14 insulators without moments, half of 62 measured slopes, all under 10 cm⁻¹ per GPa, were met within 0.4, and nine in ten within 1.1."}, "notes": ["A Grüneisen parameter is −d ln ν/d ln V, and a slope is that times the frequency over the bulk modulus, both at zero pressure and 0 K.", "In our tests, two codes' Grüneisen parameters differed by up to 0.15 for lines above 170 cm⁻¹, and mostly by up to 0.4 for those from 90 to 150, and none under 90 was compared. For a line near 90 cm⁻¹ that pressure softens fast, they were −5.9 and −4.4.", "Polar modes are taken at their transverse frequencies.", "The cell's angles change too, so the axes' changes needn't add up to the volume's.", "The vibrations are calculated without spin–orbit coupling, which can shift them with such heavy atoms.", "The remaining notes are on the crystal's structure and ground state.", "With spin–orbit coupling a gap in r²SCAN is usually too narrow, so it needn't be nearer the real one than the gap without."], "values": {"highest_mode_slope_cm-1_per_GPa": 5.9, "highest_mode_gruneisen_parameter": 0.72, "least_gruneisen_parameter_of_modes_from_50_cm-1": -1.8, "modes": [{"frequency_cm-1": 63, "symmetry": "Au", "allowed_in": "infrared", "gruneisen_parameter": 2.1, "slope_cm-1_per_GPa": 0.9, "kinetic_energy_and_motion": "Bi 81%"}, {"frequency_cm-1": 67, "symmetry": "Ag", "allowed_in": "Raman", "gruneisen_parameter": 1.2, "slope_cm-1_per_GPa": 0.6, "kinetic_energy_and_motion": "Bi 98%"}, {"frequency_cm-1": 68, "symmetry": "Au", "allowed_in": "infrared", "gruneisen_parameter": 0.7, "slope_cm-1_per_GPa": 0.3, "kinetic_energy_and_motion": "Bi 88%"}, {"frequency_cm-1": 72, "symmetry": "Bg", "allowed_in": "Raman", "gruneisen_parameter": 0.0, "slope_cm-1_per_GPa": 0.0, "kinetic_energy_and_motion": "Bi 93%"}, {"frequency_cm-1": 75, "symmetry": "Bu", "allowed_in": "infrared", "gruneisen_parameter": 2.0, "slope_cm-1_per_GPa": 1.0, "kinetic_energy_and_motion": "Bi 86%"}, {"frequency_cm-1": 90, "symmetry": "Ag", "allowed_in": "Raman", "gruneisen_parameter": -0.3, "slope_cm-1_per_GPa": -0.2, "kinetic_energy_and_motion": "Bi 89%"}, {"frequency_cm-1": 92, "symmetry": "Bg", "allowed_in": "Raman", "gruneisen_parameter": -1.6, "slope_cm-1_per_GPa": -1.0, "kinetic_energy_and_motion": "Bi 79%, O 19%"}, {"frequency_cm-1": 108, "symmetry": "Ag", "allowed_in": "Raman", "gruneisen_parameter": -0.5, "slope_cm-1_per_GPa": -0.4, "kinetic_energy_and_motion": "O 48%, Bi 42%"}, {"frequency_cm-1": 115, "symmetry": "Au", "allowed_in": "infrared", "gruneisen_parameter": 0.2, "slope_cm-1_per_GPa": 0.2, "kinetic_energy_and_motion": "O 44%, Bi 41%"}, {"frequency_cm-1": 125, "symmetry": "Bg", "allowed_in": "Raman", "gruneisen_parameter": 0.5, "slope_cm-1_per_GPa": 0.5, "kinetic_energy_and_motion": "Bi 76%, O 22%"}, {"frequency_cm-1": 129, "symmetry": "Ag", "allowed_in": "Raman", "gruneisen_parameter": 1.0, "slope_cm-1_per_GPa": 0.9, "kinetic_energy_and_motion": "Bi 62%, O 34%"}, {"frequency_cm-1": 138, "symmetry": "Bu", "allowed_in": "infrared", "gruneisen_parameter": 1.0, "slope_cm-1_per_GPa": 1.0, "kinetic_energy_and_motion": "Bi 45%, O 44%"}, {"frequency_cm-1": 150, "symmetry": "Bu", "allowed_in": "infrared", "gruneisen_parameter": -0.1, "slope_cm-1_per_GPa": -0.2, "kinetic_energy_and_motion": "O 49%, Bi 38%"}, {"frequency_cm-1": 152, "symmetry": "Bg", "allowed_in": "Raman", "gruneisen_parameter": -0.8, "slope_cm-1_per_GPa": -0.8, "kinetic_energy_and_motion": "O 56%, Bi 41%"}, {"frequency_cm-1": 164, "symmetry": "Au", "allowed_in": "infrared", "gruneisen_parameter": -1.8, "slope_cm-1_per_GPa": -2.0, "kinetic_energy_and_motion": "O 88%"}, {"frequency_cm-1": 199, "symmetry": "Ag", "allowed_in": "Raman", "gruneisen_parameter": 0.89, "slope_cm-1_per_GPa": 1.2, "kinetic_energy_and_motion": "O 74%, B 21%"}, {"frequency_cm-1": 199, "symmetry": "Bg", "allowed_in": "Raman", "gruneisen_parameter": 0.52, "slope_cm-1_per_GPa": 0.7, "kinetic_energy_and_motion": "O 86%"}, {"frequency_cm-1": 203, "symmetry": "Au", "allowed_in": "infrared", "gruneisen_parameter": 1.05, "slope_cm-1_per_GPa": 1.5, "kinetic_energy_and_motion": "O 75%"}, {"frequency_cm-1": 212, "symmetry": "Au", "allowed_in": "infrared", "gruneisen_parameter": 0.19, "slope_cm-1_per_GPa": 0.3, "kinetic_energy_and_motion": "O 80%, B 16%"}, {"frequency_cm-1": 230, "symmetry": "Bu", "allowed_in": "infrared", "gruneisen_parameter": 0.44, "slope_cm-1_per_GPa": 0.7, "kinetic_energy_and_motion": "O 89%"}, {"frequency_cm-1": 233, "symmetry": "Ag", "allowed_in": "Raman", "gruneisen_parameter": -0.03, "slope_cm-1_per_GPa": -0.1, "kinetic_energy_and_motion": "O 91%"}, {"frequency_cm-1": 234, "symmetry": "Bu", "allowed_in": "infrared", "gruneisen_parameter": 0.68, "slope_cm-1_per_GPa": 1.1, "kinetic_energy_and_motion": "O 90%"}, {"frequency_cm-1": 240, "symmetry": "Bg", "allowed_in": "Raman", "gruneisen_parameter": 0.24, "slope_cm-1_per_GPa": 0.4, "kinetic_energy_and_motion": "O 85%"}, {"frequency_cm-1": 260, "symmetry": "Ag", "allowed_in": "Raman", "gruneisen_parameter": 0.77, "slope_cm-1_per_GPa": 1.4, "kinetic_energy_and_motion": "O 98%"}, {"frequency_cm-1": 276, "symmetry": "Bg", "allowed_in": "Raman", "gruneisen_parameter": 0.74, "slope_cm-1_per_GPa": 1.4, "kinetic_energy_and_motion": "O 88%"}, {"frequency_cm-1": 279, "symmetry": "Ag", "allowed_in": "Raman", "gruneisen_parameter": 0.6, "slope_cm-1_per_GPa": 1.2, "kinetic_energy_and_motion": "O 87%"}, {"frequency_cm-1": 285, "symmetry": "Au", "allowed_in": "infrared", "gruneisen_parameter": 0.93, "slope_cm-1_per_GPa": 1.9, "kinetic_energy_and_motion": "O 93%"}, {"frequency_cm-1": 308, "symmetry": "Ag", "allowed_in": "Raman", "gruneisen_parameter": 0.65, "slope_cm-1_per_GPa": 1.4, "kinetic_energy_and_motion": "O 88%"}, {"frequency_cm-1": 310, "symmetry": "Bu", "allowed_in": "infrared", "gruneisen_parameter": 0.96, "slope_cm-1_per_GPa": 2.1, "kinetic_energy_and_motion": "O 85%"}, {"frequency_cm-1": 322, "symmetry": "Au", "allowed_in": "infrared", "gruneisen_parameter": 0.73, "slope_cm-1_per_GPa": 1.6, "kinetic_energy_and_motion": "O 86%"}, {"frequency_cm-1": 323, "symmetry": "Bg", "allowed_in": "Raman", "gruneisen_parameter": 1.02, "slope_cm-1_per_GPa": 2.3, "kinetic_energy_and_motion": "O 80%, B 20%"}, {"frequency_cm-1": 345, "symmetry": "Bg", "allowed_in": "Raman", "gruneisen_parameter": 1.13, "slope_cm-1_per_GPa": 2.7, "kinetic_energy_and_motion": "O 89%"}, {"frequency_cm-1": 366, "symmetry": "Bu", "allowed_in": "infrared", "gruneisen_parameter": 0.62, "slope_cm-1_per_GPa": 1.6, "kinetic_energy_and_motion": "O 93%"}, {"frequency_cm-1": 378, "symmetry": "Ag", "allowed_in": "Raman", "gruneisen_parameter": 0.8, "slope_cm-1_per_GPa": 2.1, "kinetic_energy_and_motion": "O 89%"}, {"frequency_cm-1": 393, "symmetry": "Au", "allowed_in": "infrared", "gruneisen_parameter": 0.75, "slope_cm-1_per_GPa": 2.1, "kinetic_energy_and_motion": "O 97%"}, {"frequency_cm-1": 398, "symmetry": "Bu", "allowed_in": "infrared", "gruneisen_parameter": 0.67, "slope_cm-1_per_GPa": 1.9, "kinetic_energy_and_motion": "O 94%"}, {"frequency_cm-1": 399, "symmetry": "Bg", "allowed_in": "Raman", "gruneisen_parameter": 0.49, "slope_cm-1_per_GPa": 1.4, "kinetic_energy_and_motion": "O 87%"}, {"frequency_cm-1": 415, "symmetry": "Bg", "allowed_in": "Raman", "gruneisen_parameter": 0.66, "slope_cm-1_per_GPa": 1.9, "kinetic_energy_and_motion": "O 79%, B 21%"}, {"frequency_cm-1": 416, "symmetry": "Au", "allowed_in": "infrared", "gruneisen_parameter": 0.75, "slope_cm-1_per_GPa": 2.2, "kinetic_energy_and_motion": "O 90%"}, {"frequency_cm-1": 423, "symmetry": "Bu", "allowed_in": "infrared", "gruneisen_parameter": 0.53, "slope_cm-1_per_GPa": 1.6, "kinetic_energy_and_motion": "O 93%"}, {"frequency_cm-1": 430, "symmetry": "Ag", "allowed_in": "Raman", "gruneisen_parameter": 0.57, "slope_cm-1_per_GPa": 1.7, "kinetic_energy_and_motion": "O 90%"}, {"frequency_cm-1": 460, "symmetry": "Bg", "allowed_in": "Raman", "gruneisen_parameter": 0.84, "slope_cm-1_per_GPa": 2.7, "kinetic_energy_and_motion": "O 89%"}, {"frequency_cm-1": 472, "symmetry": "Bu", "allowed_in": "infrared", "gruneisen_parameter": 0.74, "slope_cm-1_per_GPa": 2.5, "kinetic_energy_and_motion": "O 90%"}, {"frequency_cm-1": 478, "symmetry": "Ag", "allowed_in": "Raman", "gruneisen_parameter": 0.58, "slope_cm-1_per_GPa": 1.9, "kinetic_energy_and_motion": "O 95%"}, {"frequency_cm-1": 493, "symmetry": "Bg", "allowed_in": "Raman", "gruneisen_parameter": 0.54, "slope_cm-1_per_GPa": 1.9, "kinetic_energy_and_motion": "O 83%, B 17%"}, {"frequency_cm-1": 496, "symmetry": "Au", "allowed_in": "infrared", "gruneisen_parameter": 0.5, "slope_cm-1_per_GPa": 1.7, "kinetic_energy_and_motion": "O 90%"}, {"frequency_cm-1": 514, "symmetry": "Au", "allowed_in": "infrared", "gruneisen_parameter": 0.77, "slope_cm-1_per_GPa": 2.8, "kinetic_energy_and_motion": "O 91%"}, {"frequency_cm-1": 515, "symmetry": "Bu", "allowed_in": "infrared", "gruneisen_parameter": 0.54, "slope_cm-1_per_GPa": 1.9, "kinetic_energy_and_motion": "O 86%"}, {"frequency_cm-1": 532, "symmetry": "Ag", "allowed_in": "Raman", "gruneisen_parameter": 0.58, "slope_cm-1_per_GPa": 2.2, "kinetic_energy_and_motion": "O 85%"}, {"frequency_cm-1": 549, "symmetry": "Ag", "allowed_in": "Raman", "gruneisen_parameter": 0.55, "slope_cm-1_per_GPa": 2.1, "kinetic_energy_and_motion": "O 76%, B 24%"}, {"frequency_cm-1": 550, "symmetry": "Bg", "allowed_in": "Raman", "gruneisen_parameter": 0.22, "slope_cm-1_per_GPa": 0.8, "kinetic_energy_and_motion": "O 75%, B 25%"}, {"frequency_cm-1": 553, "symmetry": "Au", "allowed_in": "infrared", "gruneisen_parameter": 0.45, "slope_cm-1_per_GPa": 1.8, "kinetic_energy_and_motion": "O 95%"}, {"frequency_cm-1": 557, "symmetry": "Bu", "allowed_in": "infrared", "gruneisen_parameter": 0.42, "slope_cm-1_per_GPa": 1.6, "kinetic_energy_and_motion": "O 77%, B 23%"}, {"frequency_cm-1": 558, "symmetry": "Au", "allowed_in": "infrared", "gruneisen_parameter": 0.48, "slope_cm-1_per_GPa": 1.9, "kinetic_energy_and_motion": "O 81%, B 18%"}, {"frequency_cm-1": 564, "symmetry": "Bg", "allowed_in": "Raman", "gruneisen_parameter": 0.31, "slope_cm-1_per_GPa": 1.2, "kinetic_energy_and_motion": "O 80%, B 20%"}, {"frequency_cm-1": 568, "symmetry": "Bu", "allowed_in": "infrared", "gruneisen_parameter": 0.69, "slope_cm-1_per_GPa": 2.7, "kinetic_energy_and_motion": "O 89%"}, {"frequency_cm-1": 604, "symmetry": "Ag", "allowed_in": "Raman", "gruneisen_parameter": 0.65, "slope_cm-1_per_GPa": 2.7, "kinetic_energy_and_motion": "O 76%, B 24%"}, {"frequency_cm-1": 615, "symmetry": "Bu", "allowed_in": "infrared", "gruneisen_parameter": 0.36, "slope_cm-1_per_GPa": 1.6, "kinetic_energy_and_motion": "O 76%, B 24%"}, {"frequency_cm-1": 617, "symmetry": "Bg", "allowed_in": "Raman", "gruneisen_parameter": 0.64, "slope_cm-1_per_GPa": 2.8, "kinetic_energy_and_motion": "O 73%, B 26%"}, {"frequency_cm-1": 624, "symmetry": "Ag", "allowed_in": "Raman", "gruneisen_parameter": 0.6, "slope_cm-1_per_GPa": 2.6, "kinetic_energy_and_motion": "O 61%, B 39%"}, {"frequency_cm-1": 645, "symmetry": "Ag", "allowed_in": "Raman", "gruneisen_parameter": 0.39, "slope_cm-1_per_GPa": 1.8, "kinetic_energy_and_motion": "O 76%, B 24%"}, {"frequency_cm-1": 666, "symmetry": "Au", "allowed_in": "infrared", "gruneisen_parameter": 0.39, "slope_cm-1_per_GPa": 1.8, "kinetic_energy_and_motion": "O 74%, B 26%"}, {"frequency_cm-1": 672, "symmetry": "Bg", "allowed_in": "Raman", "gruneisen_parameter": 0.45, "slope_cm-1_per_GPa": 2.1, "kinetic_energy_and_motion": "O 73%, B 26%"}, {"frequency_cm-1": 680, "symmetry": "Bu", "allowed_in": "infrared", "gruneisen_parameter": 0.47, "slope_cm-1_per_GPa": 2.2, "kinetic_energy_and_motion": "O 52%, B 48%"}, {"frequency_cm-1": 687, "symmetry": "Au", "allowed_in": "infrared", "gruneisen_parameter": 0.75, "slope_cm-1_per_GPa": 3.6, "kinetic_energy_and_motion": "B 62%, O 38%"}, {"frequency_cm-1": 701, "symmetry": "Bu", "allowed_in": "infrared", "gruneisen_parameter": 0.59, "slope_cm-1_per_GPa": 2.9, "kinetic_energy_and_motion": "O 65%, B 35%"}, {"frequency_cm-1": 705, "symmetry": "Ag", "allowed_in": "Raman", "gruneisen_parameter": 0.47, "slope_cm-1_per_GPa": 2.3, "kinetic_energy_and_motion": "O 55%, B 45%"}, {"frequency_cm-1": 716, "symmetry": "Bg", "allowed_in": "Raman", "gruneisen_parameter": 0.92, "slope_cm-1_per_GPa": 4.6, "kinetic_energy_and_motion": "O 53%, B 47%"}, {"frequency_cm-1": 744, "symmetry": "Au", "allowed_in": "infrared", "gruneisen_parameter": 0.65, "slope_cm-1_per_GPa": 3.4, "kinetic_energy_and_motion": "O 79%, B 21%"}, {"frequency_cm-1": 744, "symmetry": "Ag", "allowed_in": "Raman", "gruneisen_parameter": 0.76, "slope_cm-1_per_GPa": 4.0, "kinetic_energy_and_motion": "O 64%, B 36%"}, {"frequency_cm-1": 755, "symmetry": "Au", "allowed_in": "infrared", "gruneisen_parameter": 0.51, "slope_cm-1_per_GPa": 2.7, "kinetic_energy_and_motion": "O 55%, B 45%"}, {"frequency_cm-1": 760, "symmetry": "Bu", "allowed_in": "infrared", "gruneisen_parameter": 0.82, "slope_cm-1_per_GPa": 4.3, "kinetic_energy_and_motion": "O 92%"}, {"frequency_cm-1": 761, "symmetry": "Bg", "allowed_in": "Raman", "gruneisen_parameter": 0.98, "slope_cm-1_per_GPa": 5.2, "kinetic_energy_and_motion": "O 69%, B 31%; stretches B–O"}, {"frequency_cm-1": 765, "symmetry": "Au", "allowed_in": "infrared", "gruneisen_parameter": 1.41, "slope_cm-1_per_GPa": 7.5, "kinetic_energy_and_motion": "O 59%, B 41%; stretches B–O"}, {"frequency_cm-1": 775, "symmetry": "Bg", "allowed_in": "Raman", "gruneisen_parameter": 1.42, "slope_cm-1_per_GPa": 7.7, "kinetic_energy_and_motion": "O 57%, B 43%; stretches B–O"}, {"frequency_cm-1": 775, "symmetry": "Ag", "allowed_in": "Raman", "gruneisen_parameter": 1.67, "slope_cm-1_per_GPa": 9.1, "kinetic_energy_and_motion": "O 79%, B 21%; stretches B–O"}, {"frequency_cm-1": 779, "symmetry": "Bu", "allowed_in": "infrared", "gruneisen_parameter": 1.5, "slope_cm-1_per_GPa": 8.2, "kinetic_energy_and_motion": "B 59%, O 41%; stretches B–O"}, {"frequency_cm-1": 781, "symmetry": "Au", "allowed_in": "infrared", "gruneisen_parameter": 0.98, "slope_cm-1_per_GPa": 5.4, "kinetic_energy_and_motion": "O 62%, B 38%; stretches B–O"}, {"frequency_cm-1": 795, "symmetry": "Bg", "allowed_in": "Raman", "gruneisen_parameter": 0.6, "slope_cm-1_per_GPa": 3.3, "kinetic_energy_and_motion": "O 86%"}, {"frequency_cm-1": 811, "symmetry": "Ag", "allowed_in": "Raman", "gruneisen_parameter": 0.93, "slope_cm-1_per_GPa": 5.2, "kinetic_energy_and_motion": "O 64%, B 36%; stretches B–O"}, {"frequency_cm-1": 818, "symmetry": "Bu", "allowed_in": "infrared", "gruneisen_parameter": 1.03, "slope_cm-1_per_GPa": 5.8, "kinetic_energy_and_motion": "O 68%, B 32%; stretches B–O"}, {"frequency_cm-1": 856, "symmetry": "Ag", "allowed_in": "Raman", "gruneisen_parameter": 1.07, "slope_cm-1_per_GPa": 6.4, "kinetic_energy_and_motion": "O 56%, B 44%; stretches B–O"}, {"frequency_cm-1": 868, "symmetry": "Bg", "allowed_in": "Raman", "gruneisen_parameter": 1.07, "slope_cm-1_per_GPa": 6.5, "kinetic_energy_and_motion": "O 66%, B 34%; stretches B–O"}, {"frequency_cm-1": 873, "symmetry": "Au", "allowed_in": "infrared", "gruneisen_parameter": 1.09, "slope_cm-1_per_GPa": 6.7, "kinetic_energy_and_motion": "O 59%, B 41%; stretches B–O"}, {"frequency_cm-1": 880, "symmetry": "Bu", "allowed_in": "infrared", "gruneisen_parameter": 1.04, "slope_cm-1_per_GPa": 6.4, "kinetic_energy_and_motion": "O 50%, B 50%; stretches B–O"}, {"frequency_cm-1": 888, "symmetry": "Au", "allowed_in": "infrared", "gruneisen_parameter": 0.79, "slope_cm-1_per_GPa": 4.9, "kinetic_energy_and_motion": "B 51%, O 49%"}, {"frequency_cm-1": 890, "symmetry": "Bu", "allowed_in": "infrared", "gruneisen_parameter": 0.85, "slope_cm-1_per_GPa": 5.3, "kinetic_energy_and_motion": "O 57%, B 43%; stretches B–O"}, {"frequency_cm-1": 902, "symmetry": "Ag", "allowed_in": "Raman", "gruneisen_parameter": 1.22, "slope_cm-1_per_GPa": 7.7, "kinetic_energy_and_motion": "B 55%, O 44%; stretches B–O"}, {"frequency_cm-1": 914, "symmetry": "Bg", "allowed_in": "Raman", "gruneisen_parameter": 1.08, "slope_cm-1_per_GPa": 6.9, "kinetic_energy_and_motion": "B 71%, O 29%; stretches B–O"}, {"frequency_cm-1": 928, "symmetry": "Au", "allowed_in": "infrared", "gruneisen_parameter": 1.07, "slope_cm-1_per_GPa": 6.9, "kinetic_energy_and_motion": "B 57%, O 43%; stretches B–O"}, {"frequency_cm-1": 941, "symmetry": "Bu", "allowed_in": "infrared", "gruneisen_parameter": 0.63, "slope_cm-1_per_GPa": 4.1, "kinetic_energy_and_motion": "B 66%, O 34%; stretches B–O"}, {"frequency_cm-1": 947, "symmetry": "Au", "allowed_in": "infrared", "gruneisen_parameter": 0.96, "slope_cm-1_per_GPa": 6.3, "kinetic_energy_and_motion": "B 53%, O 47%; stretches B–O"}, {"frequency_cm-1": 948, "symmetry": "Ag", "allowed_in": "Raman", "gruneisen_parameter": 0.79, "slope_cm-1_per_GPa": 5.2, "kinetic_energy_and_motion": "B 60%, O 40%; stretches B–O"}, {"frequency_cm-1": 961, "symmetry": "Ag", "allowed_in": "Raman", "gruneisen_parameter": 0.61, "slope_cm-1_per_GPa": 4.1, "kinetic_energy_and_motion": "B 61%, O 39%; stretches B–O"}, {"frequency_cm-1": 972, "symmetry": "Bg", "allowed_in": "Raman", "gruneisen_parameter": 1.08, "slope_cm-1_per_GPa": 7.3, "kinetic_energy_and_motion": "B 56%, O 44%; stretches B–O"}, {"frequency_cm-1": 979, "symmetry": "Bu", "allowed_in": "infrared", "gruneisen_parameter": 0.56, "slope_cm-1_per_GPa": 3.8, "kinetic_energy_and_motion": "B 80%, O 20%; stretches B–O"}, {"frequency_cm-1": 998, "symmetry": "Ag", "allowed_in": "Raman", "gruneisen_parameter": 0.79, "slope_cm-1_per_GPa": 5.5, "kinetic_energy_and_motion": "B 78%, O 22%; stretches B–O"}, {"frequency_cm-1": 1000, "symmetry": "Bg", "allowed_in": "Raman", "gruneisen_parameter": 0.59, "slope_cm-1_per_GPa": 4.1, "kinetic_energy_and_motion": "B 71%, O 29%; stretches B–O"}, {"frequency_cm-1": 1016, "symmetry": "Bu", "allowed_in": "infrared", "gruneisen_parameter": 0.67, "slope_cm-1_per_GPa": 4.8, "kinetic_energy_and_motion": "B 55%, O 45%; stretches B–O"}, {"frequency_cm-1": 1023, "symmetry": "Au", "allowed_in": "infrared", "gruneisen_parameter": 0.43, "slope_cm-1_per_GPa": 3.1, "kinetic_energy_and_motion": "B 83%, O 17%; stretches B–O"}, {"frequency_cm-1": 1023, "symmetry": "Bg", "allowed_in": "Raman", "gruneisen_parameter": 0.48, "slope_cm-1_per_GPa": 3.5, "kinetic_energy_and_motion": "B 81%, O 19%; stretches B–O"}, {"frequency_cm-1": 1026, "symmetry": "Ag", "allowed_in": "Raman", "gruneisen_parameter": 0.74, "slope_cm-1_per_GPa": 5.3, "kinetic_energy_and_motion": "B 51%, O 49%; stretches B–O"}, {"frequency_cm-1": 1034, "symmetry": "Au", "allowed_in": "infrared", "gruneisen_parameter": 0.53, "slope_cm-1_per_GPa": 3.8, "kinetic_energy_and_motion": "B 83%, O 17%; stretches B–O"}, {"frequency_cm-1": 1038, "symmetry": "Bg", "allowed_in": "Raman", "gruneisen_parameter": 0.4, "slope_cm-1_per_GPa": 2.9, "kinetic_energy_and_motion": "O 67%, B 33%; stretches B–O"}, {"frequency_cm-1": 1045, "symmetry": "Bu", "allowed_in": "infrared", "gruneisen_parameter": 0.55, "slope_cm-1_per_GPa": 4.0, "kinetic_energy_and_motion": "B 80%, O 20%; stretches B–O"}, {"frequency_cm-1": 1063, "symmetry": "Ag", "allowed_in": "Raman", "gruneisen_parameter": 0.49, "slope_cm-1_per_GPa": 3.6, "kinetic_energy_and_motion": "B 73%, O 27%; stretches B–O"}, {"frequency_cm-1": 1083, "symmetry": "Au", "allowed_in": "infrared", "gruneisen_parameter": 0.35, "slope_cm-1_per_GPa": 2.7, "kinetic_energy_and_motion": "B 54%, O 46%; stretches B–O"}, {"frequency_cm-1": 1093, "symmetry": "Bg", "allowed_in": "Raman", "gruneisen_parameter": 0.48, "slope_cm-1_per_GPa": 3.6, "kinetic_energy_and_motion": "B 75%, O 25%; stretches B–O"}, {"frequency_cm-1": 1104, "symmetry": "Bu", "allowed_in": "infrared", "gruneisen_parameter": 0.56, "slope_cm-1_per_GPa": 4.3, "kinetic_energy_and_motion": "B 59%, O 41%; stretches B–O"}, {"frequency_cm-1": 1110, "symmetry": "Bu", "allowed_in": "infrared", "gruneisen_parameter": 0.75, "slope_cm-1_per_GPa": 5.8, "kinetic_energy_and_motion": "B 56%, O 44%; stretches B–O"}, {"frequency_cm-1": 1110, "symmetry": "Ag", "allowed_in": "Raman", "gruneisen_parameter": 0.44, "slope_cm-1_per_GPa": 3.4, "kinetic_energy_and_motion": "B 55%, O 45%; stretches B–O"}, {"frequency_cm-1": 1132, "symmetry": "Bg", "allowed_in": "Raman", "gruneisen_parameter": 0.42, "slope_cm-1_per_GPa": 3.3, "kinetic_energy_and_motion": "B 60%, O 40%; stretches B–O"}, {"frequency_cm-1": 1145, "symmetry": "Ag", "allowed_in": "Raman", "gruneisen_parameter": 0.43, "slope_cm-1_per_GPa": 3.4, "kinetic_energy_and_motion": "B 58%, O 42%; stretches B–O"}, {"frequency_cm-1": 1147, "symmetry": "Au", "allowed_in": "infrared", "gruneisen_parameter": 0.7, "slope_cm-1_per_GPa": 5.6, "kinetic_energy_and_motion": "B 52%, O 48%; stretches B–O"}, {"frequency_cm-1": 1153, "symmetry": "Bu", "allowed_in": "infrared", "gruneisen_parameter": 0.66, "slope_cm-1_per_GPa": 5.3, "kinetic_energy_and_motion": "B 53%, O 47%; stretches B–O"}, {"frequency_cm-1": 1164, "symmetry": "Au", "allowed_in": "infrared", "gruneisen_parameter": 0.63, "slope_cm-1_per_GPa": 5.1, "kinetic_energy_and_motion": "B 56%, O 44%; stretches B–O"}, {"frequency_cm-1": 1187, "symmetry": "Bg", "allowed_in": "Raman", "gruneisen_parameter": 0.72, "slope_cm-1_per_GPa": 5.9, "kinetic_energy_and_motion": "B 54%, O 46%; stretches B–O"}], "bulk_modulus_GPa": 143, "percent_change_of_axes_for_1_percent_of_volume": {"a": 0.31, "b": 0.27, "c": 0.41}}, "measured": ["Measured on Bi(BO2)3 (C2): bulk modulus 38 GPa (high-pressure powder XRD)."], "structure": {"cell": {"a": 4.263, "b": 11.713, "c": 7.278, "beta": 91.02}, "sites": [["Bi", "4e", 0.1609, 0.1149, 0.3695], ["B", "4e", 0.2, 0.0926, 0.8687], ["B", "4e", 0.3105, 0.6253, 0.4348], ["B", "4e", 0.319, 0.6614, 0.7941], ["O", "4e", 0.1481, 0.6266, 0.6173], ["O", "4e", 0.1929, 0.5296, 0.3215], ["O", "4e", 0.2117, 0.7223, 0.3246], ["O", "4e", 0.2288, 0.5795, 0.9389], ["O", "4e", 0.3441, 0.1581, 0.7258], ["O", "4e", 0.3559, 0.1162, 0.0411]], "relaxed_in": "r²SCAN", "starting_structure": "a calculated one from the Materials Project"}, "ground_state": {"method": "r²SCAN", "program": "dft", "energy_above_hull_meV_per_atom": 0, "magnetic_order": "none"}, "notes_on_the_results": {"notes": ["A separate calculation of its harmonic spectrum, by frozen waves, found no imaginary mode at its own wavevectors.", "The remaining notes are on the crystal's structure and ground state.", "Without spin–orbit coupling, a wide gap in r²SCAN of an oxide of Bi is typically within about 10% of the measured edge of absorption."]}, "run_times": {"this_property": ["r²SCAN relaxation in a fixed cell, 7 runs (40 atoms, 120 k-points): from 29 s (3 steps) to 58 s (7 steps) on 16 vCPUs (AMD EPYC), summing to 5.0 min.", "r²SCAN DFPT Γ-point phonons with their ground state, 3 runs (40 atoms, 24 k-points): 67 s to 3.1 min each on 16 vCPUs, summing to 6.7 min.", "Together these used 3.1 vCPU-hours."]}}